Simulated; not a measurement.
{"formula": "RbKMnO4", "space_group": "Pnma", "property": "effective masses", "method": {"name": "r²SCAN+U without spin–orbit coupling or phonons, as the bare bands' conductivity masses, averaged over each edge's carriers at 300 K", "program": "The DFT code and BoltzTraP2 26.3.1"}, "notes": ["A carrier's mass is the harmonic mean over directions.", "The distance to the next band is the least at one k-point, among the states within 0.1 eV of the edge.", "A density-of-states mass is that of one band with both spins which would hold as many carriers.", "The moments are held in their order, which a real crystal may have lost at 300 K. Another order, even of nearly the same energy, can halve or double a heavy mass.", "These masses can depend strongly on the U, and with the same U two codes differed by a quarter in one of our tests. Real carriers in such a crystal may hop as small polarons, which are left out.", "The remaining notes are on the crystal's structure and ground state.", "In our tests on oxides, the gap in r²SCAN with a U missed measured ones by 0.5 eV on average, and was about as often too wide as too narrow.", "r²SCAN+U can choose the wrong magnetic order, or give one to a crystal that really has none."], "caution": "Some of these results are doubtful; see the notes after them.", "values": {"electron_mass_mₑ": 4.3, "electron_masses_by_direction_mₑ": {"along b": 3.3, "along a": 3.9, "along c": 7.7}, "electron_density_of_states_mass_mₑ": 2.4, "effective_density_of_conduction_states_at_300_K_per_cm3": 9.5e+19, "conduction_bottom_at": "Γ", "distance_to_the_next_conduction_band_of_its_spin_eV": 0.0, "distance_to_the_conduction_bottom_of_the_other_spin_eV": 0.91, "hole_mass_mₑ": 6.1, "hole_masses_by_direction_mₑ": {"along b": 3.0, "along c": 12, "along a": 15}, "hole_density_of_states_mass_mₑ": 4.3, "effective_density_of_valence_states_at_300_K_per_cm3": 2.3e+20, "valence_top_at": "Γ", "distance_to_the_next_valence_band_of_its_spin_eV": 0.0, "distance_to_the_valence_top_of_the_other_spin_eV": 1.54}, "structure": {"cell": {"a": 7.835, "b": 5.927, "c": 10.382}, "sites": [["Rb", "4c", 0.1585, 0.25, 0.0873], ["K", "4c", 0.4914, 0.25, 0.8033], ["Mn", "4c", 0.2254, 0.25, 0.4189], ["O", "4c", 0.0173, 0.25, 0.4212], ["O", "4c", 0.2968, 0.25, 0.5681], ["O", "8d", 0.2025, 0.5256, 0.844]], "relaxed_in": "r²SCAN+U (U = 1.7 eV on Mn)", "starting_structure": "a guess, made by putting other elements into another crystal's structure, and relaxing or resizing it with learned potentials"}, "ground_state": {"method": "r²SCAN+U", "program": "dft", "energy_above_hull_meV_per_atom": 0, "magnetic_order": "ferromagnetic", "kind_of_order_is_decided_in_this_method": false}, "notes_on_the_results": {"notes": ["The gap of these bands, 0.30 eV, is well under HSE06's, 1.86, but HSE06 can overstate the gaps of such compounds, so either may be the nearer.", "The real crystal may be a metal, without these band edges.", "The remaining notes are on the crystal's structure and ground state.", "The magnetic order is undecided, since the lowest states are too close to rank with confidence.", "The gap depends on the order: in r²SCAN+U and on the same k-points, another state, with opposed spins and no net moment, has a gap that is 0.17 eV wider."], "on_the_method": {"known_error": "We have no test on magnets or on bands as narrow as its electrons' and holes', whose masses depend strongly on the functional and the U, and whose real carriers often hop as small polarons."}}, "run_times": {"this_property": ["r²SCAN+U single point with band energies, 6 runs (28 atoms, 80 k-points, spin-polarised): from 22 s (bands at 1 k-point) to 4.3 min (bands at 320 k-points) on 16 vCPUs (Intel Xeon), summing to 12 min.", "BoltzTraP2, band interpolation and Boltzmann transport (28 atoms, 8 bands, 166 irreducible k-points): 5 s on 4 vCPUs (AMD EPYC).", "Together these used 3.2 vCPU-hours."]}}